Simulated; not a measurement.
{"formula": "V3Ir", "space_group": "Pm-3n", "property": "surface energy and work function", "of": {"face": "(1 1 0)", "termination": "half a plane of V, with V at 0.84 Å and Ir at 1.68 Å beneath it as cut"}, "method": {"name": "r²SCAN on a slab", "program": "dft", "known_error": "In our r²SCAN tests, work functions were 0.2 eV too low on average and up to 0.7 (37 faces of 16 crystals), and five elements' mean surface energies within 21% of measurement; compounds' are untested."}, "notes": ["The surface stress is rough: in our test on one face of a metal, it went from 0.8 to 1.9 N/m with the mesh and the thickness.", "The cut leaves half of one plane on each side, and a face that ends in a whole plane can have very different values.", "The cut breaks 43.8 V–V (2.38 to 2.91 Å) and 25.0 V–Ir (2.66 Å) bonds per nm², for the two new faces together.", "The slab is bare and stoichiometric. A learned potential (PET-OMat) chose its cut and starting positions, from which r²SCAN relaxed it. A reconstruction may have been missed, and no other thickness was tried.", "The values leave out spin–orbit coupling."], "caution": "The crystal's structure or ground state is in some doubt; see the notes after the results.", "structure": {"cell": {"a": 4.756}, "sites": [["V", "6c", 0.25, 0, 0.5], ["Ir", "2a", 0, 0, 0]], "relaxed_in": "r²SCAN", "starting_structure": "a measured one from the Crystallography Open Database", "slab": {"atoms": 64, "thickness_A": 13.5, "surface_cell": {"a": 4.76, "b": 13.45, "gamma": 90.0}}}, "values": {"surface_energy_J_per_m2": 3.37, "work_function_eV": 4.12, "tensile_surface_stress_averaged_over_directions_N_per_m": 2.2, "outer_atoms_move_out_from_slab_middle_A": {"V": -0.19}}, "ground_state": {"method": "r²SCAN", "program": "dft", "energy_above_hull_meV_per_atom": 0, "magnetic_order": "none"}, "notes_on_the_results": {"notes": ["Another cut of this face gives 3.38 J/m², as the mean of its two sides.", "The remaining notes are on the crystal's structure and ground state.", "Learned potentials relaxed some other structures of this formula and put them higher, and DFT didn't calculate them, so one may still be lower."]}, "run_times": {"this_property": ["The learned potential PET-OMat, first guess at the structure, which DFT may not use (8 atoms): 10 s on 4 vCPUs (AMD EPYC).", "The learned potential PET-OMat, screening and relaxations of candidate slabs, 3 runs (at most 112 atoms): from 38 s (1 face) to 92 s (8 faces) on 16 vCPUs, summing to 3.2 min.", "r²SCAN relaxation in a fixed cell, 7 runs (cell with vacuum): from 3.2 min (32 atoms, 36 k-points, 6 steps) to 15 min (48 atoms, 36 k-points, 7 steps) on 16 vCPUs, summing to 70 min.", "r²SCAN single point, 11 runs: from 34 s (16 atoms, 1,134 k-points) to 11 min (64 atoms, 45 k-points, cell with vacuum) on 16 vCPUs, summing to 31 min.", "r²SCAN single point, 3 runs (8 atoms): from 39 s (2,016 k-points) to 1.7 min (2,160 k-points) on 4 vCPUs, summing to 3.8 min.", "Together these used 28 vCPU-hours.", "These runs were for 7 cuts of its faces together."]}}